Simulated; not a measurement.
{"formula": "SrAuScS3", "space_group": "Pnma", "property": "Bader charges", "method": {"name": "r²SCAN, with Bader's analysis of the density", "program": "our DFT code", "known_error": "In our tests on over 100 crystals, our DFT code's and VASP's mean charges of an element differed by 0.01 e in the median, and by about 0.3 e at most, in perchlorates, where our DFT code's match a calculation with all the electrons."}, "notes": ["Sites are numbered by element in the order of the structure's list, and are given only where an element's atoms differ by 0.05 e or more.", "A Bader charge is not an oxidation state: in a salt it's usually smaller, and in an alloy it also counts how the atoms share the space.", "Our own script averages the atoms' charges, and gives any maximum of the density on a bond between two like atoms of a non-metal or metalloid to those atoms.", "The values leave out spin–orbit coupling.", "The remaining notes are on the crystal's structure and ground state.", "The ground state's two gaps alone don't show whether spin–orbit coupling has inverted the bands."], "caution": "The crystal's structure or ground state is in some doubt; see the notes after the results.", "structure": {"cell": {"a": 13.314, "b": 3.891, "c": 10.046}, "sites": [["Sr", "4c", 0.2349, 0.25, 0.0572], ["Au", "4c", 0.0207, 0.25, 0.9], ["Sc", "4c", 0.0097, 0.25, 0.3314], ["S", "4c", 0.0967, 0.25, 0.5589], ["S", "4c", 0.3694, 0.25, 0.7502], ["S", "4c", 0.3669, 0.25, 0.3544]], "relaxed_in": "r²SCAN", "starting_structure": "a calculated one from the Open Quantum Materials Database"}, "values": {"mean_charges_e": {"Sr": 1.55, "Au": -0.04, "Sc": 1.87, "S": -1.12}, "charges_of_unlike_sites_e": {"S1": -1.34, "S2": -1.16, "S3": -0.87}, "mean_basin_volumes_Å3": {"Sr": 18.4, "Au": 20.6, "Sc": 10.2, "S": 27.0}}, "ground_state": {"method": "r²SCAN", "program": "our DFT code", "energy_above_hull_meV_per_atom": 105, "magnetic_order": "none"}, "notes_on_the_results": {"notes": ["The remaining notes are on the crystal's structure and ground state.", "In r²SCAN, a gap as narrow as this crystal's is often half the real one, or less."]}, "run_times": {"this_property": ["Our DFT code, r²SCAN single point with Bader charges (24 atoms, 84 k-points): 21 s on 16 vCPUs (AMD EPYC)."]}}